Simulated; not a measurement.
{"formula": "K5LiBi2", "space_group": "P6_3/mmc", "property": "Bader charges", "method": {"name": "r²SCAN+rVV10, with Bader's analysis of the density", "program": "our DFT code", "known_error": "In our tests on over 100 crystals, our DFT code's and VASP's mean charges of an element differed by 0.01 e in the median, and by about 0.3 e at most, in perchlorates, where our DFT code's match a calculation with all the electrons."}, "notes": ["A Bader charge is not an oxidation state: in a salt it's usually smaller, and in an alloy it also counts how the atoms share the space.", "Our own script averages the atoms' charges, and gives any maximum of the density on a bond between two like atoms of a non-metal or metalloid to those atoms.", "The values leave out spin–orbit coupling.", "The remaining notes are on the crystal's structure and ground state.", "The ground state's two gaps alone don't show whether spin–orbit coupling has inverted the bands.", "Without spin–orbit coupling, the gap in r²SCAN+rVV10 of a compound of Pb, Bi or Po can be far wider than the real one, as it is in PbTe and Bi₂Te₃.", "With spin–orbit coupling a gap in r²SCAN+rVV10 is usually too narrow, unless the bands are inverted, so it needn't be nearer the real one than the gap without."], "structure": {"cell": {"a": 6.117, "c": 20.677}, "sites": [["K", "2c", "1/3", "2/3", 0.25], ["K", "4e", 0, 0, 0.1349], ["K", "4f", "1/3", "2/3", 0.0517], ["Li", "2d", "1/3", "2/3", 0.75], ["Bi", "4f", "1/3", "2/3", 0.6218]], "relaxed_in": "r²SCAN+rVV10", "starting_structure": "a calculated one from the Alexandria database"}, "values": {"mean_charges_e": {"K": 0.71, "Li": 0.83, "Bi": -2.2}, "mean_basin_volumes_Å3": {"K": 28.6, "Li": 5.1, "Bi": 91.4}}, "ground_state": {"method": "r²SCAN+rVV10", "program": "our DFT code", "energy_above_hull_meV_per_atom": 23, "magnetic_order": "none"}, "run_times": {"this_property": ["Our DFT code, r²SCAN+rVV10 single point with Bader charges (16 atoms, 72 k-points): 59 s on 4 vCPUs (Intel Xeon)."]}}